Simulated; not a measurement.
{"formula": "NiRhGe2", "space_group": "Pmn2_1", "property": "electric field gradients and quadrupole couplings", "method": {"name": "r²SCAN", "program": "our DFT code", "known_error": "In our tests on 74 crystals, 83 quadrupole couplings of various elements lay typically 10% from the measured ones, and within 25% four times in five, though small ones can be far off."}, "notes": ["The gradients are for atoms at rest. Vzz is the tensor's principal value of largest size. A coupling is the size of eQVzz/h, for the isotope's tabulated quadrupole moment Q (Stone, IAEA, INDC(NDS)-0833, 2021). A site's number counts its element's sites in the structure's order.", "The gradient at Ni is less sure than the known error says. In our repeats of gradients over 0.3 × 10²¹ V/m² that passed our other checks, our DFT code's and VASP's sizes differed by over a quarter at 17 of 48 sites of Ni and 12 of 44 of Ir, against 4% of all others."], "caution": "Some of these results are doubtful; see the notes after them.", "structure": {"cell": {"a": 3.475, "b": 5.402, "c": 6.106}, "sites": [["Ni", "2a", 0, 0.2478, 0], ["Rh", "2a", 0, 0.7453, 0.1059], ["Ge", "2a", 0, 0.056, 0.3839], ["Ge", "2a", 0, 0.5647, 0.722]], "relaxed_in": "r²SCAN", "starting_structure": "a calculated one from the Open Quantum Materials Database"}, "values": {"sites": {"Ni": {"Vzz_1e21_V_per_m2": 1.37, "asymmetry": 0.22, "isotope": "61Ni", "quadrupole_coupling_size_MHz": 5.37, "highest_NQR_line_MHz": 2.7}, "Rh": {"Vzz_1e21_V_per_m2": 3.93, "asymmetry": 0.64}, "Ge1": {"Vzz_1e21_V_per_m2": -10.2, "asymmetry": 0.78, "Vzz_axis": "towards a neighbouring Rh", "isotope": "73Ge", "quadrupole_coupling_size_MHz": 48.3, "highest_NQR_line_MHz": 7.64}, "Ge2": {"Vzz_1e21_V_per_m2": -3.66, "asymmetry": 0.39, "Vzz_axis": "towards a neighbouring Ni", "isotope": "73Ge", "quadrupole_coupling_size_MHz": 17.3, "highest_NQR_line_MHz": 2.86}}}, "ground_state": {"method": "r²SCAN", "program": "our DFT code", "energy_above_hull_meV_per_atom": 0, "magnetic_order": "none"}, "notes_on_the_results": {"notes": ["By Löwdin's projections, Ge1's p orbital along the axis of Vzz holds 1.00 electrons, and the two across it 0.89 each on average; Ge2's p orbital along the axis of Vzz holds 1.00 electrons, and the two across it 0.90 each on average. These counts move charge from anions to cations, so they compare only between sites with like neighbours, and to about 0.03 electron. In our tests an imbalance of under 0.2 electron followed the gradient poorly.", "At Ni and Rh, a coarser mesh of k-points may change the gradient by up to a quarter, or by 0.04 × 10²¹ V/m² where it is small."]}, "run_times": {"this_property": ["Our DFT code, r²SCAN single point with electric field gradients, 2 runs (8 atoms): 23 s (1,620 k-points) and 43 s (3,366 k-points) on 16 vCPUs (AMD EPYC).", "Our DFT code, r²SCAN single point (8 atoms, 756 k-points): 50 s on 4 vCPUs (AMD EPYC).", "Together these used 21 vCPU-minutes."]}}